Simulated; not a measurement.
{"formula": "FrHgCmSe3", "space_group": "Cmcm", "property": "refractive index and optical absorption", "method": {"name": "r²SCAN+rVV10 by independent particles, moved to HSE06's gap, without excitons, local fields, phonons or spin–orbit coupling", "program": "dft", "known_error": "We have no test on magnets, and in our tests on 54 other crystals with direct gaps over 1.2 eV, it missed the refractive index measured below the gap by 3% on average."}, "notes": ["The onsets share the error of HSE06's gap. We have no test on such magnets, and in our tests on four magnetic dioxides of actinides HSE06 missed the measured gap by 0.3 eV on average.", "The remaining notes are on the crystal's structure and ground state.", "Nearly all the compounds of Cm and Fr from which the hull is built are copies of like elements' compounds, so a missing competing phase is likelier than usual.", "The gap in r²SCAN+rVV10 is typically 20 to 30% too narrow, by our tests.", "With spin–orbit coupling a gap in r²SCAN+rVV10 is usually too narrow, so it needn't be nearer the real one than the gap without.", "r²SCAN+rVV10 can choose the wrong magnetic order, or give one to a crystal that really has none."], "caution": "Some of these results are doubtful; see the notes after them.", "structure": {"cell": {"a": 4.309, "b": 16.11, "c": 11.194}, "sites": [["Fr", "4c", 0, 0.2575, 0.25], ["Hg", "4c", 0, 0.548, 0.25], ["Cm", "4a", 0, 0, 0], ["Se", "4c", 0, 0.9418, 0.25], ["Se", "8f", 0, 0.3781, 0.5434]], "relaxed_in": "r²SCAN+rVV10", "starting_structure": "a guess, made by putting other elements into another crystal's structure, with its cell estimated from like compounds, by learned potentials and a fit to DFT's volumes"}, "values": {"refractive_index_at_long_wavelengths": 2.47, "electronic_permittivity": 6.09, "refractive_index_at_589_nm": 2.71, "refractive_index_at_589_nm_by_polarisation": {"along a": 2.74, "along b": 2.55, "along c": 2.83}, "birefringence_at_long_wavelengths": 0.196, "birefringence_at_589_nm": 0.279, "abbe_number": null, "onset_of_direct_absorption_at_1_per_μm_eV": 2.3, "onset_above_band_gap_eV": 0.08, "onset_of_direct_absorption_at_10_per_μm_eV": 3.31, "direct_absorption_at_589_nm_per_μm": 0, "efficiency_of_an_ideal_solar_cell_0.5_μm_thick_by_direct_absorption_percent": 16.1}, "ground_state": {"method": "r²SCAN+rVV10", "program": "dft", "energy_above_hull_meV_per_atom": 0, "magnetic_order": "antiferromagnetic"}, "notes_on_the_results": {"notes": ["Every transition is moved up by 0.51 eV, which makes the least direct gap 2.22 eV, as in HSE06. That is also its band gap.", "The transition across r²SCAN+rVV10's least direct gap is allowed: its Kane energy 2|p|²/m is 1.70 eV, as a mean over polarisations (5.1 along a, 0.00 along b and 0.00 along c). Another strong transition lies only 0.10 eV higher, and isn't counted.", "Some polarisation reaches 1 per μm at 2.24 eV, and at 2.36 eV all of them do, a spread of 0.12 eV. By axis, it is first reached at 2.24 eV along a, 2.36 eV along b and 2.32 eV along c.", "Up to 9 eV, the mean ε₂, smoothed by 0.1 eV, has peaks of 7.6 at 4.8 eV and 7.5 at 5.9 eV.", "The mean index rises by 0.2144 from 656 to 486 nm, for an Abbe number of 8.0, which doesn't count, since the crystal absorbs at or near those wavelengths.", "Sunlight (AM1.5G) offers 10.3 mA/cm² above the band gap of 2.22 eV, of which a film 500 nm thick on a mirror, with no reflection at its front, absorbs 9.1. With only the radiative loss of a perfect absorber with that gap, a film's efficiency would be 16.1%.", "In a magnet one shift for all transitions is crude, and those within an ion's own shell, which colour many such crystals, are missing. If p, d or f levels of Hg and Cm form a band edge, spin–orbit coupling mixes them, which can shrink the spread between polarisations. r²SCAN+rVV10 misplaces the f levels of Cm, so the transitions from or to them are unreliable.", "Spin–orbit coupling, which is left out, narrows the band gap by an estimated 0.17 eV, and may move the onsets by as much. The absorption at 589 nm could then be much stronger.", "The remaining notes are on the crystal's structure and ground state.", "The ground state's band edges weren't searched for again with spin–orbit coupling, so its gap with that may be too wide."]}, "run_times": {"this_property": ["HSE06 single point (24 atoms, 6 k-points, spin-polarised): 5.6 min on 32 vCPUs (Intel Xeon).", "r²SCAN+rVV10 single point with independent-particle optics, 2 runs (24 atoms, 72 k-points, spin-polarised): 2.6 min (1 k-point for the optics, 95 empty bands) and 2.0 h (182 empty bands, k·p interpolation between the k-points) on 16 vCPUs (Intel Xeon).", "Together these used 35 vCPU-hours."]}}